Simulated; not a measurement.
{"material": "amorphous Sn₀.₆Hf₀.₄O₂ on Si", "family": "amorphous insulators on silicon, germanium and other cubic channels", "design": {"channel": "Si", "host": "Sn", "guest": "Hf", "share": 0.4, "nitrogen": 0}, "what": "one periodic stack of amorphous Sn₀.₆Hf₀.₄O₂ and Si(001), with two interfaces", "formula": "Hf16Sn24O96Si88", "method": "A stack is periodic, with two abrupt interfaces on Si(001), and has no native oxide, interlayer, hydrogen or fixed charge. The insulator has just enough extra anions to take the electrons of the faces' cut bonds. The insulator was melted and quenched between the faces by the learned potential PET-MAD, with every mass set to 25 u, under restraints that keep the channel whole, its back bonds free of anions, the anions apart and the film unpolarised. Then r²SCAN relaxed it for up to about eight steps at one k-point, with the channel's inner planes held, and lined up the two sides by the potentials at their atoms. The insulator's edges are medians over 6 cells of the glass alone, which PET-MAD quenched and r²SCAN relaxed. They are from PBE0 with 1/ε∞ of exact exchange, in one snapshot of PET-MAD's zero-point and 300 K vibrations. The channel's edges are HSE06's at r²SCAN's lattice, with the valence edge raised as spin–orbit coupling raises r²SCAN's. The code is our DFT code, but for the channel's lattice and spin–orbit shift and the glass's ε∞, which are VASP's.", "check_against_measurements": {"summary": "This method failed its check, against internal photoemission from one group on 12 channels and photoemission from seven groups on silicon. Between channels, a change in the insulator's conduction edge over the channel's valence edge was 0.68 eV off (root mean square), where 0.5 was allowed and predicting no change gives 0.70. A change of insulator was 0.69 eV off for electrons, against 0.64, and 0.87 for holes, against 0.92. Without silica, both were about twice as far off as predicting no change. Against internal photoemission, the conduction edges of insulators other than silica lay 0.5 eV too low on silicon, on average, and 0.5 eV too high on germanium. Barriers for holes were 0.7 eV too high on average, and Al₂O₃'s and HfO₂'s on silicon 0.9 to 2.3 eV too high. Nine of the alloy channels weren't compared, SiGe among them. The channel's gap, which the barrier for electrons subtracts, is unchecked, as are the density, the permittivity and the bonds.", "properties": {}}, "caveats": ["The potential feels no long-range field, and it sets where the ions near the interface end up, and so the interface's dipole. Melting eight pairs again in r²SCAN moved their mean barriers by up to 0.7 eV, and the standard errors leave that out.", "A stack has a gap if r²SCAN gives it over 0.3 eV at its one k-point. The others are averaged in, and the mean is unsound if they are the majority.", "By our own rule, a cell is partly crystallised if its cations' strongest Bragg peak is over half a perfect crystal's. Glassy ones have 0.15 to 0.4 of it, and some lie between.", "The hybrid's gaps of these glasses can miss those of real films by about 2 eV either way. Silica's is 9.9 eV against a measured 8.9 (Afanas'ev and Stesmans, 2000)."], "this_stack": {"electron_barrier_ev": null, "hole_barrier_ev": null, "r2scan_gap_at_one_k_point_ev": 0.262}, "mean_of_all_stacks": {"electron_barrier_ev": null, "hole_barrier_ev": null, "percent_with_a_gap": 40.0}, "partly_crystallised": false, "strongest_bragg_peak_of_the_cations": 0.303, "mean_atom_of_the_channel_faces": {"bonds_to_insulator_anions": 2.0, "bonds_to_insulator_cations": 0.0, "bonds_along_the_face": 0.0, "share_with_under_four_bonds": 0.0}, "largest_force_left_ev_angstrom": 0.107, "quench_ps": 14.1, "structure_from_learned_potential": {"lattice_angstrom": [[10.88, 0.0, 0.0], [0.0, 10.88, 0.0], [0.0, 0.0, 31.877]], "sites_fractional": [["Si", 0.994, 0.9823, 0.4405], ["Si", 0.2875, 0.2746, 0.4245], ["Si", 0.9842, 0.4756, 0.4337], ["Si", 0.2742, 0.7633, 0.4346], ["Si", 0.482, 0.9758, 0.4259], ["Si", 0.7601, 0.2799, 0.4319], ["Si", 0.4792, 0.4895, 0.4224], ["Si", 0.7888, 0.769, 0.4337], ["Si", 0.1288, 0.376, 0.3867], ["Si", 0.3832, 0.1243, 0.3823], ["Si", 0.1286, 0.8768, 0.391], ["Si", 0.3663, 0.6287, 0.3829], ["Si", 0.627, 0.3792, 0.3833], ["Si", 0.8762, 0.1232, 0.3928], ["Si", 0.6353, 0.8687, 0.3876], ["Si", 0.8878, 0.6272, 0.3879], ["Si", 0.9993, 0.2472, 0.3451], ["Si", 0.248, 0.9996, 0.3432], ["Si", 0.0075, 0.7533, 0.3439], ["Si", 0.2451, 0.5008, 0.3412], ["Si", 0.5059, 0.2512, 0.3405], ["Si", 0.7528, 0.0027, 0.3447], ["Si", 0.5033, 0.7503, 0.3428], ["Si", 0.7557, 0.507, 0.3429], ["Si", 0.125, 0.125, 0.2986], ["Si", 0.375, 0.375, 0.2986], ["Si", 0.125, 0.625, 0.2986], ["Si", 0.375, 0.875, 0.2986], ["Si", 0.625, 0.125, 0.2986], ["Si", 0.875, 0.375, 0.2986], ["Si", 0.625, 0.625, 0.2986], ["Si", 0.875, 0.875, 0.2986], ["Si", 0.0, 0.0, 0.256], ["Si", 0.25, 0.25, 0.256], ["Si", 0.0, 0.5, 0.256], ["Si", 0.25, 0.75, 0.256], ["Si", 0.5, 0.0, 0.256], ["Si", 0.75, 0.25, 0.256], ["Si", 0.5, 0.5, 0.256], ["Si", 0.75, 0.75, 0.256], ["Si", 0.125, 0.375, 0.2133], ["Si", 0.375, 0.125, 0.2133], ["Si", 0.125, 0.875, 0.2133], ["Si", 0.375, 0.625, 0.2133], ["Si", 0.625, 0.375, 0.2133], ["Si", 0.875, 0.125, 0.2133], ["Si", 0.625, 0.875, 0.2133], ["Si", 0.875, 0.625, 0.2133], ["Si", 0.0, 0.25, 0.1706], ["Si", 0.25, 0.0, 0.1706], ["Si", 0.0, 0.75, 0.1706], ["Si", 0.25, 0.5, 0.1706], ["Si", 0.5, 0.25, 0.1706], ["Si", 0.75, 0.0, 0.1706], ["Si", 0.5, 0.75, 0.1706], ["Si", 0.75, 0.5, 0.1706], ["Si", 0.125, 0.125, 0.128], ["Si", 0.375, 0.375, 0.128], ["Si", 0.125, 0.625, 0.128], ["Si", 0.375, 0.875, 0.128], ["Si", 0.625, 0.125, 0.128], ["Si", 0.875, 0.375, 0.128], ["Si", 0.625, 0.625, 0.128], ["Si", 0.875, 0.875, 0.128], ["Si", 0.003, 0.9989, 0.0836], ["Si", 0.2448, 0.2529, 0.0858], ["Si", 0.9995, 0.5045, 0.0847], ["Si", 0.2428, 0.7541, 0.0842], ["Si", 0.5027, 0.0002, 0.0853], ["Si", 0.7507, 0.247, 0.0852], ["Si", 0.5014, 0.5013, 0.0865], ["Si", 0.7499, 0.7486, 0.0845], ["Si", 0.1227, 0.3793, 0.0423], ["Si", 0.3736, 0.1289, 0.0457], ["Si", 0.1201, 0.8745, 0.0365], ["Si", 0.3743, 0.6272, 0.0461], ["Si", 0.6242, 0.3744, 0.0445], ["Si", 0.8798, 0.1268, 0.0417], ["Si", 0.6256, 0.873, 0.0418], ["Si", 0.8761, 0.6276, 0.0403], ["Si", 0.9839, 0.2734, 0.9974], ["Si", 0.2797, 0.9849, 0.0009], ["Si", 0.9647, 0.7732, 0.991], ["Si", 0.2659, 0.493, 0.002], ["Si", 0.4688, 0.2805, 0.0034], ["Si", 0.7647, 0.9883, 0.0005], ["Si", 0.4779, 0.7627, 0.0009], ["Si", 0.77, 0.4746, 0.002], ["Sn", 0.7438, 0.5145, 0.8151], ["Sn", 0.1985, 0.125, 0.5168], ["O", 1.0, 0.5288, 0.689], ["O", 0.7408, 0.7475, 0.5991], ["O", 0.8478, 0.3333, 0.7117], ["O", 0.3684, 0.3874, 0.9917], ["Sn", 0.803, 0.522, 0.7066], ["Sn", 0.721, 0.1158, 0.6657], ["O", 0.658, 0.1628, 0.7278], ["Hf", 0.5768, 0.873, 0.8626], ["Hf", 0.6981, 0.9792, 0.7543], ["O", 0.1118, 0.276, 0.6912], ["Sn", 0.0293, 0.4366, 0.5386], ["Hf", 0.5996, 0.6449, 0.5103], ["O", 0.8557, 0.2036, 0.6343], ["O", 0.8585, 0.0512, 0.7073], ["O", 0.2353, 0.8233, 0.9151], ["O", 0.0568, 0.0264, 0.4834], ["O", 0.0822, 0.6185, 0.7906], ["Sn", 0.9304, 0.2019, 0.7543], ["O", 0.2974, 0.9747, 0.5267], ["O", 0.0616, 0.2997, 0.6113], ["Sn", 0.4735, 0.3153, 0.8593], ["Sn", 0.2522, 0.2718, 0.7371], ["Hf", 0.7416, 0.9482, 0.5675], ["O", 0.684, 0.5037, 0.535], ["O", 0.8747, 0.3738, 0.9887], ["O", 0.5387, 0.5767, 0.457], ["Hf", 0.1499, 0.4797, 0.83], ["O", 0.9333, 0.9585, 0.5737], ["Sn", 0.7585, 0.1778, 0.8444], ["Sn", 0.1282, 0.5862, 0.7298], ["O", 0.4305, 0.9979, 0.7435], ["O", 0.5111, 0.6946, 0.958], ["O", 0.0248, 0.5088, 0.4809], ["O", 0.2368, 0.7057, 0.4796], ["O", 0.7138, 0.7673, 0.903], ["O", 0.858, 0.5594, 0.7652], ["O", 0.2681, 0.1646, 0.7864], ["Hf", 0.1599, 0.6666, 0.9129], ["O", 0.2117, 0.5614, 0.9612], ["Sn", 0.4543, 0.1588, 0.5946], ["O", 0.4881, 0.4789, 0.8901], ["O", 0.8231, 0.4763, 0.6431], ["O", 0.5099, 0.6599, 0.6779], ["O", 0.4298, 0.531, 0.5285], ["Sn", 0.5966, 0.3126, 0.7591], ["Hf", 0.6107, 0.6035, 0.9148], ["O", 0.4921, 0.946, 0.9167], ["O", 0.2581, 0.6034, 0.8623], ["O", 0.4805, 0.8485, 0.6309], ["O", 0.3913, 0.6288, 0.7747], ["Hf", 0.1981, 0.1794, 0.6399], ["O", 0.1631, 0.0674, 0.8746], ["O", 0.0269, 0.5867, 0.8752], ["O", 0.8726, 0.3461, 0.5571], ["Hf", 0.9461, 0.171, 0.574], ["O", 0.6157, 0.9228, 0.6999], ["O", 0.3862, 0.3807, 0.4394], ["O", 0.1252, 0.0877, 0.5823], ["O", 0.8741, 0.3754, 0.4385], ["O", 0.7641, 0.3277, 0.7993], ["O", 0.0503, 0.7671, 0.7319], ["O", 0.2182, 0.7755, 0.5894], ["O", 0.3014, 0.1449, 0.694], ["Sn", 0.475, 0.9339, 0.52], ["O", 0.1704, 0.4237, 0.763], ["O", 0.9781, 0.5802, 0.5746], ["O", 0.5188, 0.2319, 0.9601], ["O", 0.7636, 0.5331, 0.8775], ["Hf", 0.4082, 0.0559, 0.7987], ["O", 0.3772, 0.8721, 0.9961], ["O", 0.7796, 0.6888, 0.6809], ["O", 0.6787, 0.0297, 0.8726], ["Hf", 0.0941, 0.9107, 0.603], ["O", 0.3905, 0.9278, 0.8442], ["O", 0.5549, 0.0293, 0.5664], ["O", 0.3601, 0.5835, 0.6016], ["O", 0.5273, 0.0322, 0.4703], ["O", 0.0848, 0.3405, 0.8592], ["Hf", 0.6415, 0.7959, 0.6538], ["O", 0.7056, 0.5309, 0.9617], ["Sn", 0.8732, 0.7005, 0.8791], ["Sn", 0.3454, 0.717, 0.6426], ["Hf", 0.8797, 0.6465, 0.6195], ["Hf", 0.6997, 0.3247, 0.5367], ["O", 0.5436, 0.1299, 0.6508], ["Sn", 0.9348, 0.7414, 0.7864], ["Sn", 0.4472, 0.5494, 0.7225], ["O", 0.7051, 0.063, 0.9632], ["O", 0.5298, 0.2045, 0.8059], ["Sn", 0.5815, 0.1114, 0.9202], ["O", 0.8405, 0.8573, 0.7483], ["O", 0.3841, 0.8673, 0.4422], ["O", 0.597, 0.9309, 0.8024], ["O", 0.5666, 0.4559, 0.8104], ["O", 0.7435, 0.6928, 0.4731], ["O", 0.4445, 0.7553, 0.5298], ["O", 0.5489, 0.3122, 0.5752], ["Sn", 0.3686, 0.4068, 0.5697], ["O", 0.3394, 0.2257, 0.5461], ["O", 0.8863, 0.8773, 0.4487], ["Sn", 0.9595, 0.3506, 0.6597], ["O", 0.6311, 0.4768, 0.7289], ["O", 0.3318, 0.4026, 0.8297], ["O", 0.9902, 0.7225, 0.9432], ["O", 0.2346, 0.2009, 0.4628], ["O", 0.8858, 0.173, 0.8863], ["O", 0.4232, 0.3629, 0.7347], ["Sn", 0.3079, 0.9854, 0.8998], ["Sn", 0.0586, 0.1963, 0.8943], ["O", 0.9698, 0.8171, 0.8427], ["O", 0.8078, 0.0893, 0.7925], ["O", 0.7745, 0.6989, 0.8202], ["O", 0.7349, 0.9586, 0.6317], ["O", 0.0796, 0.0053, 0.6584], ["O", 0.6972, 0.2668, 0.4776], ["O", 0.3278, 0.0486, 0.6235], ["O", 0.0532, 0.2306, 0.9556], ["O", 0.8643, 0.883, 0.9863], ["O", 0.2624, 0.0538, 0.9572], ["O", 0.279, 0.5842, 0.6942], ["O", 0.3341, 0.3008, 0.6223], ["O", 0.6508, 0.8483, 0.5254], ["O", 0.0595, 0.2494, 0.5278], ["Hf", 0.2894, 0.6588, 0.5396], ["O", 0.205, 0.4832, 0.5473], ["Sn", 0.9667, 0.8947, 0.6951], ["O", 0.4182, 0.1547, 0.8828], ["Sn", 0.4216, 0.5724, 0.833], ["O", 0.7728, 0.1303, 0.5538], ["O", 0.9843, 0.7924, 0.6414], ["Hf", 0.4135, 0.9879, 0.6804], ["O", 0.6408, 0.2662, 0.8836], ["O", 0.5258, 0.6951, 0.8609], ["O", 0.2899, 0.8496, 0.6805]]}, "structure_after_r2scan": {"lattice_angstrom": [[10.88, 0.0, 0.0], [0.0, 10.88, 0.0], [0.0, 0.0, 31.877]], "sites_fractional": [["Si", 0.9872, 0.9807, 0.4386], ["Si", 0.2831, 0.2739, 0.424], ["Si", 0.9801, 0.4749, 0.4311], ["Si", 0.2707, 0.7616, 0.4335], ["Si", 0.4777, 0.9759, 0.4247], ["Si", 0.7555, 0.2805, 0.4306], ["Si", 0.4748, 0.4893, 0.4229], ["Si", 0.7832, 0.7657, 0.4329], ["Si", 0.1259, 0.3756, 0.3854], ["Si", 0.3796, 0.1243, 0.3816], ["Si", 0.1257, 0.8759, 0.3901], ["Si", 0.3644, 0.6284, 0.3822], ["Si", 0.6228, 0.3803, 0.3828], ["Si", 0.8721, 0.1226, 0.3918], ["Si", 0.6322, 0.8679, 0.3871], ["Si", 0.8836, 0.6268, 0.3865], ["Si", 0.9972, 0.2458, 0.3449], ["Si", 0.2465, 0.9984, 0.3432], ["Si", 0.0056, 0.7522, 0.3436], ["Si", 0.2445, 0.4998, 0.3412], ["Si", 0.5039, 0.2505, 0.3407], ["Si", 0.7511, 0.0009, 0.3446], ["Si", 0.5019, 0.7495, 0.3429], ["Si", 0.7535, 0.5051, 0.3428], ["Si", 0.125, 0.125, 0.2986], ["Si", 0.375, 0.375, 0.2986], ["Si", 0.125, 0.625, 0.2986], ["Si", 0.375, 0.875, 0.2986], ["Si", 0.625, 0.125, 0.2986], ["Si", 0.875, 0.375, 0.2986], ["Si", 0.625, 0.625, 0.2986], ["Si", 0.875, 0.875, 0.2986], ["Si", 0.0, 0.0, 0.256], ["Si", 0.25, 0.25, 0.256], ["Si", 0.0, 0.5, 0.256], ["Si", 0.25, 0.75, 0.256], ["Si", 0.5, 0.0, 0.256], ["Si", 0.75, 0.25, 0.256], ["Si", 0.5, 0.5, 0.256], ["Si", 0.75, 0.75, 0.256], ["Si", 0.125, 0.375, 0.2133], ["Si", 0.375, 0.125, 0.2133], ["Si", 0.125, 0.875, 0.2133], ["Si", 0.375, 0.625, 0.2133], ["Si", 0.625, 0.375, 0.2133], ["Si", 0.875, 0.125, 0.2133], ["Si", 0.625, 0.875, 0.2133], ["Si", 0.875, 0.625, 0.2133], ["Si", 0.0, 0.25, 0.1706], ["Si", 0.25, 0.0, 0.1706], ["Si", 0.0, 0.75, 0.1706], ["Si", 0.25, 0.5, 0.1706], ["Si", 0.5, 0.25, 0.1706], ["Si", 0.75, 0.0, 0.1706], ["Si", 0.5, 0.75, 0.1706], ["Si", 0.75, 0.5, 0.1706], ["Si", 0.125, 0.125, 0.128], ["Si", 0.375, 0.375, 0.128], ["Si", 0.125, 0.625, 0.128], ["Si", 0.375, 0.875, 0.128], ["Si", 0.625, 0.125, 0.128], ["Si", 0.875, 0.375, 0.128], ["Si", 0.625, 0.625, 0.128], ["Si", 0.875, 0.875, 0.128], ["Si", 0.0042, 0.9974, 0.0838], ["Si", 0.2455, 0.2517, 0.0852], ["Si", 0.0003, 0.5028, 0.0838], ["Si", 0.2435, 0.7529, 0.0838], ["Si", 0.5023, 0.0002, 0.085], ["Si", 0.7491, 0.2475, 0.0851], ["Si", 0.5019, 0.4995, 0.0856], ["Si", 0.7498, 0.7485, 0.0841], ["Si", 0.1212, 0.3746, 0.0403], ["Si", 0.3731, 0.1268, 0.0441], ["Si", 0.1198, 0.8729, 0.0352], ["Si", 0.3741, 0.6258, 0.0449], ["Si", 0.6216, 0.3697, 0.0421], ["Si", 0.8791, 0.1251, 0.043], ["Si", 0.6239, 0.8719, 0.041], ["Si", 0.8745, 0.626, 0.0392], ["Si", 0.977, 0.2673, 0.9971], ["Si", 0.2785, 0.9833, 0.9999], ["Si", 0.9621, 0.7731, 0.9908], ["Si", 0.2659, 0.4898, 0.002], ["Si", 0.4652, 0.2761, 0.0005], ["Si", 0.7669, 0.9872, 0.0023], ["Si", 0.4764, 0.7624, 0.0001], ["Si", 0.7692, 0.4719, 0.0018], ["Sn", 0.7413, 0.5139, 0.8147], ["Sn", 0.1878, 0.1235, 0.5155], ["O", 0.9903, 0.5241, 0.6882], ["O", 0.7219, 0.7384, 0.5936], ["O", 0.8418, 0.3337, 0.712], ["O", 0.3687, 0.3867, 0.9889], ["Sn", 0.7902, 0.5195, 0.7036], ["Sn", 0.7099, 0.1108, 0.6627], ["O", 0.6463, 0.1687, 0.7226], ["Hf", 0.5767, 0.868, 0.8631], ["Hf", 0.6695, 0.9823, 0.7507], ["O", 0.1057, 0.2721, 0.6912], ["Sn", 0.0192, 0.4361, 0.5355], ["Hf", 0.5954, 0.6462, 0.511], ["O", 0.8435, 0.2022, 0.6329], ["O", 0.8339, 0.036, 0.7027], ["O", 0.2358, 0.8168, 0.9143], ["O", 0.0477, 0.0257, 0.4817], ["O", 0.0645, 0.6137, 0.7899], ["Sn", 0.9136, 0.2225, 0.763], ["O", 0.2857, 0.9721, 0.5231], ["O", 0.0508, 0.2913, 0.6121], ["Sn", 0.4647, 0.3114, 0.8611], ["Sn", 0.2423, 0.2678, 0.7382], ["Hf", 0.7282, 0.9514, 0.5635], ["O", 0.6773, 0.5029, 0.5354], ["O", 0.8721, 0.3709, 0.9867], ["O", 0.5298, 0.5763, 0.4583], ["Hf", 0.1468, 0.4799, 0.8313], ["O", 0.9186, 0.9595, 0.5704], ["Sn", 0.742, 0.169, 0.8414], ["Sn", 0.1136, 0.582, 0.7301], ["O", 0.4588, 0.0183, 0.7459], ["O", 0.5111, 0.6956, 0.9563], ["O", 0.0196, 0.5094, 0.4783], ["O", 0.2324, 0.7043, 0.4784], ["O", 0.7132, 0.7636, 0.9024], ["O", 0.8395, 0.5624, 0.7619], ["O", 0.2631, 0.1564, 0.7861], ["Hf", 0.1592, 0.6618, 0.9134], ["O", 0.2129, 0.5568, 0.9601], ["Sn", 0.4406, 0.1553, 0.5931], ["O", 0.4891, 0.4754, 0.8881], ["O", 0.8163, 0.4694, 0.6406], ["O", 0.4951, 0.6543, 0.675], ["O", 0.4201, 0.5289, 0.5298], ["Sn", 0.5869, 0.3141, 0.7564], ["Hf", 0.611, 0.6008, 0.9153], ["O", 0.491, 0.9486, 0.9157], ["O", 0.2572, 0.6037, 0.8604], ["O", 0.4669, 0.8359, 0.6239], ["O", 0.3884, 0.6295, 0.7732], ["Hf", 0.1863, 0.1707, 0.6409], ["O", 0.1556, 0.058, 0.8735], ["O", 0.0265, 0.5844, 0.8736], ["O", 0.8645, 0.3448, 0.555], ["Hf", 0.936, 0.171, 0.5731], ["O", 0.5978, 0.9167, 0.6945], ["O", 0.3819, 0.3795, 0.4388], ["O", 0.1145, 0.0829, 0.5813], ["O", 0.8711, 0.3739, 0.4357], ["O", 0.7606, 0.3279, 0.7963], ["O", 0.0339, 0.7645, 0.7294], ["O", 0.2037, 0.7744, 0.5889], ["O", 0.2898, 0.1368, 0.6956], ["Sn", 0.4622, 0.9315, 0.5175], ["O", 0.1605, 0.4197, 0.7637], ["O", 0.9656, 0.5801, 0.5703], ["O", 0.4966, 0.2273, 0.9537], ["O", 0.7664, 0.5292, 0.8766], ["Hf", 0.4057, 0.0598, 0.8035], ["O", 0.3775, 0.8723, 0.9921], ["O", 0.7633, 0.6827, 0.6758], ["O", 0.6889, 0.0229, 0.8753], ["Hf", 0.0756, 0.9067, 0.6009], ["O", 0.3867, 0.9184, 0.8441], ["O", 0.541, 0.0294, 0.5631], ["O", 0.3392, 0.5791, 0.6017], ["O", 0.5178, 0.0346, 0.4691], ["O", 0.1166, 0.3447, 0.8679], ["Hf", 0.6247, 0.7903, 0.6485], ["O", 0.7062, 0.5263, 0.9602], ["Sn", 0.8747, 0.6986, 0.8794], ["Sn", 0.3322, 0.716, 0.6423], ["Hf", 0.8614, 0.6397, 0.6148], ["Hf", 0.6891, 0.3234, 0.5363], ["O", 0.533, 0.1262, 0.6482], ["Sn", 0.9206, 0.7442, 0.7849], ["Sn", 0.4351, 0.5473, 0.7209], ["O", 0.7129, 0.0724, 0.9652], ["O", 0.5323, 0.209, 0.8056], ["Sn", 0.5886, 0.1042, 0.9226], ["O", 0.8174, 0.8507, 0.7463], ["O", 0.3812, 0.8653, 0.4402], ["O", 0.5969, 0.9305, 0.8048], ["O", 0.5671, 0.4621, 0.8053], ["O", 0.7392, 0.6874, 0.4722], ["O", 0.4355, 0.7531, 0.5292], ["O", 0.5356, 0.3097, 0.5739], ["Sn", 0.3551, 0.4037, 0.5699], ["O", 0.3279, 0.2235, 0.5446], ["O", 0.8803, 0.8752, 0.4465], ["Sn", 0.9513, 0.3456, 0.6607], ["O", 0.6165, 0.4683, 0.721], ["O", 0.3347, 0.4021, 0.8267], ["O", 0.9883, 0.7218, 0.9417], ["O", 0.224, 0.2019, 0.4617], ["O", 0.9099, 0.1975, 0.8578], ["O", 0.4103, 0.3606, 0.733], ["Sn", 0.3028, 0.9803, 0.8995], ["Sn", 0.0561, 0.1926, 0.8927], ["O", 0.9633, 0.8172, 0.8409], ["O", 0.784, 0.0919, 0.7868], ["O", 0.7694, 0.6971, 0.8204], ["O", 0.7172, 0.9542, 0.6268], ["O", 0.0652, 0.9951, 0.6571], ["O", 0.692, 0.2712, 0.4765], ["O", 0.3197, 0.0442, 0.6241], ["O", 0.0267, 0.2109, 0.9532], ["O", 0.8626, 0.8835, 0.9834], ["O", 0.2598, 0.0527, 0.9556], ["O", 0.2643, 0.5838, 0.6943], ["O", 0.3195, 0.2948, 0.6215], ["O", 0.64, 0.8502, 0.5207], ["O", 0.0504, 0.2482, 0.5271], ["Hf", 0.2807, 0.6569, 0.5392], ["O", 0.1945, 0.4792, 0.5451], ["Sn", 0.9414, 0.8858, 0.6927], ["O", 0.4088, 0.1422, 0.8717], ["Sn", 0.4211, 0.5707, 0.8314], ["O", 0.7599, 0.1338, 0.5525], ["O", 0.9621, 0.7876, 0.6376], ["Hf", 0.4098, 0.9912, 0.6822], ["O", 0.6353, 0.2572, 0.8834], ["O", 0.5274, 0.6909, 0.8591], ["O", 0.2966, 0.8486, 0.6834]]}, "definitions": "The barrier for holes is the channel's valence edge less the insulator's, and that for electrons is the insulator's conduction edge less the channel's. By our own rule, the glass's valence edge passes over one filled level for every 20 anions, which in oxides usually puts it 0.2 to 0.7 eV under the highest, and with nitrogen can put it further. Its conduction edge passes over up to as many empty levels that are spread over fewer than ten atoms.", "notes_on_the_results": {"why_null": "Most of this design's stacks have no gap, so charge can cross their interfaces and pin the line-up. The mean barriers are left null, as are those of each stack with no gap."}, "run_times": ["r²SCAN and HSE06 on the channel's crystal in our DFT code (8 atoms): 26 s on 16 vCPUs (Intel Xeon).", "melt, quench and vibrations of the glass with PET-MAD, 6 runs (105 atoms): 1,326 to 1,436 s each on 4 vCPUs (Intel Xeon).", "r²SCAN relaxation of the glass in our DFT code, 6 runs (105 atoms): 171 to 917 s each on 16 vCPUs (AMD EPYC, Intel Xeon).", "levels of the glass in our DFT code, once with HSE06 and twice with dielectric-dependent PBE0, 6 runs (105 atoms): 366 to 795 s each on 16 vCPUs (AMD EPYC, Intel Xeon).", "melt and quench of the insulator on the channel with PET-MAD, 10 runs (224 atoms): 489 to 1,281 s each on 16 vCPUs (AMD EPYC, Intel Xeon).", "r²SCAN relaxation of the stack in our DFT code, 10 runs (224 atoms): 305 to 777 s each on 16 vCPUs (AMD EPYC, Intel Xeon)."]}